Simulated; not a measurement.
{"formula": "K2TlCdF5", "space_group": "Immm", "property": "effective masses", "method": {"name": "r²SCAN without spin–orbit coupling or phonons, as the bare bands' conductivity masses, averaged over each edge's carriers at 300 K", "program": "The DFT code and BoltzTraP2 26.3.1", "known_error": "Without spin–orbit coupling, masses in compounds of Tl, Pb, Bi, Po or At can be far off, and in our tests on two lead chalcogenides were about four times the measured ones or more."}, "notes": ["A carrier's mass is the harmonic mean over directions.", "The distance to the next band is the least at one k-point, among the states within 0.1 eV of the edge.", "Spin–orbit coupling on its heavy atoms can change the masses markedly.", "Values are capped at 50 mₑ. A heavier mass is only rough, and the interpolation's noise can make it far too light.", "Coordinates of k are in the reciprocal axes of the conventional cell.", "The remaining notes are on the crystal's structure and ground state.", "Without spin–orbit coupling, the gap in r²SCAN of a halide of Tl or Pb is typically about 10% too narrow.", "With spin–orbit coupling a gap in r²SCAN is usually too narrow, so it needn't be nearer the real one than the gap without."], "structure": {"cell": {"a": 4.304, "b": 6.208, "c": 12.609}, "sites": [["K", "4i", 0, 0, 0.2883], ["Tl", "2b", 0, 0.5, 0.5], ["Cd", "2d", 0.5, 0, 0.5], ["F", "2c", 0.5, 0.5, 0], ["F", "8l", 0, 0.2562, 0.1294]], "relaxed_in": "r²SCAN", "starting_structure": "a calculated one from the Alexandria database"}, "values": {"electron_mass_mₑ": 1.0, "electron_masses_by_direction_mₑ": {"along a": 0.85, "along b": 1.0, "along c": 1.2}, "electron_density_of_states_mass_mₑ": 1.1, "effective_density_of_conduction_states_at_300_K_per_cm3": 3e+19, "conduction_bottom_at": "zone-boundary point k = (0, 0, 1)", "distance_to_the_next_conduction_band_eV": 0.44, "hole_mass_mₑ": 1.9, "hole_masses_by_direction_mₑ": {"along a": 0.67, "along b": 16, "along c": "over 50"}, "hole_density_of_states_mass_mₑ": 6.8, "effective_density_of_valence_states_at_300_K_per_cm3": 4.4e+20, "valence_top_at": "zone-boundary point k = (0.5, 0.5, 0)", "distance_to_the_next_valence_band_eV": 0.11}, "ground_state": {"method": "r²SCAN", "program": "dft", "energy_above_hull_meV_per_atom": 39, "magnetic_order": "none"}, "notes_on_the_results": {"notes": ["Holes, whose edge lies at the zone-boundary point k = (0.5, 0.5, 0): 0.67 mₑ along a, 15.9 along b and 1100 along c, with a harmonic mean of 1.92. Their density-of-states mass, with all bands and valleys, is 6.76 mₑ. At the edge's own wavevector, the next band lies 0.34 eV lower. Among the states within 0.1 eV of the edge, that vertical distance falls to about 0.11 eV."]}, "run_times": {"this_property": ["r²SCAN single point with band energies, 2 runs (9 atoms, 72 k-points): 9 s (bands at 1 k-point) and 15 s (bands at 65 k-points) on 4 vCPUs (Intel Xeon).", "r²SCAN single point with band energies, 4 runs (9 atoms, 72 k-points): from 8 s (bands at 320 k-points) to 17 s (bands at 255 k-points) on 16 vCPUs (Intel Xeon), summing to 47 s.", "BoltzTraP2, band interpolation and Boltzmann transport (9 atoms, 5 bands, 569 irreducible k-points): 5 s on 4 vCPUs (AMD EPYC).", "Together these used 14 vCPU-minutes."]}}